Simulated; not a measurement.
{"formula": "CaCu2F8", "space_group": "I422", "property": "relaxed structure and formation energy", "method": {"name": "r²SCAN", "program": "dft", "known_error": "On oxides and halides in our tests, it missed measured formation enthalpies by 0.07 eV per atom and volumes by 1% on average. Its competing phases and elements may have used one too. Put on one zero, their energies agreed within 0.13 meV per atom in nine of ten, but about one magnetic run in fifty ended in another state."}, "notes": ["A learned potential took the relaxation's first steps, and DFT finished it. No distortion of lower symmetry was looked for, except any that an order of spins or orbitals brings, so the crystal may be unstable against one.", "The hull is built from a list of measured and predicted phases of these elements, in the same method. Most of those were relaxed by a learned potential and then loosely by DFT, which in a few left the potential's cell as it was.", "In our tests the cohesive energies of 22 transition metals missed by 0.4 eV per atom on average, and a compound carries its elements' errors in proportion.", "The formation energy is relative to fcc Ca, fcc Cu and F₂ molecules.", "Our list of phases has no other structure of this formula, so none was compared.", "The relaxed crystal is itself among the listed phases, one from the Materials Project.", "In our tests on oxides and fluorides of Cu or Ag that is beyond divalent, the gap in r²SCAN was typically 45 to 65% narrower than HSE06's, which may itself be too wide."], "values": {"formation_energy_eV_per_atom": -2.292, "energy_above_hull_meV_per_atom": 75, "cohesive_energy_eV_per_atom": 3.83, "band_gap_eV": 1.76, "gap_is_direct": false, "least_direct_gap_eV": 1.9, "density_g_per_cm3": 3.66, "volume_Å3_per_atom": 13.18, "magnetic_order": "none", "dimensions_of_bonding": 3, "is_polar": false, "nearest_neighbours_Å": {"Cu–F": 1.75, "Ca–F": 2.35}, "neighbours": {"Ca": "8 F at 2.35 Å [CaF₈ square antiprism]", "Cu": "4 F at 1.75 Å [CuF₄ square]", "F": "1 Cu at 1.75 Å and 1 Ca at 2.35 Å"}, "shortest_distances_of_other_pairs_Å": {"Ca–Cu": 3.69, "Cu–Cu": 3.77}, "lowest_mixture_of_other_formulas": [{"formula": "CuF3", "space_group": "R-3c", "share_of_atoms": 0.727, "formation_energy_eV_per_atom": -1.662, "structure_is_from": "our own calculations"}, {"formula": "CaF2", "space_group": "Fm-3m", "share_of_atoms": 0.273, "formation_energy_eV_per_atom": -4.245, "structure_is_from": "the Materials Project"}], "energy_above_that_mixture_meV_per_atom": 75}, "structure": {"cell": {"a": 5.328, "c": 10.213}, "sites": [["Ca", "2a", 0, 0, 0], ["Cu", "4d", 0, 0.5, 0.25], ["F", "16k", 0.1607, 0.327, 0.8698]], "relaxed_in": "r²SCAN", "before_relaxation": {"source": "a calculated one from the Open Quantum Materials Database", "space_group": "P1", "cell": {"a": 5.086, "b": 5.094, "c": 6.131, "alpha": 65.67, "beta": 65.91, "gamma": 90}, "sites": [["Ca", "1a", 0, 0, 0], ["Cu", "1a", 0.2482, 0.752, 0.5012], ["Cu", "1a", 0.7487, 0.2535, 0.499], ["F", "1a", 0.0545, 0.5497, 0.2598], ["F", "1a", 0.2013, 0.0588, 0.2527], ["F", "1a", 0.3023, 0.4528, 0.7495], ["F", "1a", 0.45, 0.9501, 0.7381], ["F", "1a", 0.5486, 0.6948, 0.2569], ["F", "1a", 0.6979, 0.2094, 0.2455], ["F", "1a", 0.7922, 0.305, 0.7523], ["F", "1a", 0.9407, 0.8024, 0.7451]]}}, "notes_on_the_results": {"notes": ["The crystal's relaxation began in space group P1 with 11 atoms in the primitive cell, and ended within 0.03 Å of the higher symmetry of space group I422.", "Through its 8 F, Ca shares corners with 8 Cu. Through its 4 F, Cu shares corners with 4 Ca.", "No moments survive from a start with parallel spins.", "The band gap is indirect, from the zone-boundary point k = (0, 0, 1) to the zone-boundary point k = (0.5, 0.5, 0). The least direct gap lies at the zone-boundary point k = (0.5, 0.5, 0). Here k is in the reciprocal axes of the conventional cell."]}, "run_times": {"relaxation_and_ground_state": ["The learned potential PET-MAD, first guess at the structure, which DFT may not use (11 atoms): 14 s on 4 vCPUs (AMD EPYC).", "r²SCAN single point (11 atoms, 72 k-points, spin-polarised): 21 s on 4 vCPUs (AMD EPYC).", "r²SCAN relaxation, 2 runs (11 atoms): 10 s (245 k-points, 2 steps) and 14 s (72 k-points, 9 steps) on 16 vCPUs (AMD EPYC).", "r²SCAN single point with band energies (11 atoms, 72 k-points, bands at 132 k-points): 9 s on 16 vCPUs (AMD EPYC).", "r²SCAN single point with band energies, 2 runs (11 atoms, 72 k-points): 13 s (bands at 30 k-points) and 16 s (bands at 33 k-points) on 4 vCPUs (AMD EPYC).", "Together these used 13 vCPU-minutes."]}}